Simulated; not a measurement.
{"formula": "GdAsO3", "space_group": "P2_1/c", "property": "magnetic ground state among collinear orders", "method": {"name": "r²SCAN", "program": "dft", "known_error": "On compounds whose moments are Gd's in our tests, it told rightly whether a magnet has a net moment or is an antiferromagnet in 74 of 88, and gave a net moment to 14 of the 68 antiferromagnets. Its competing phases and elements may have used any of our builds. Put on one zero, their energies agreed within 0.13 meV per atom in nine of ten, but about one magnetic run in fifty ended in another state."}, "notes": ["The moments are spins alone, and a site's is that within a sphere whose radius is about 0.4 of its atom's shortest bond.", "The gap in r²SCAN is typically 20 to 30% too narrow, by our tests."], "caution": "Some of these results are doubtful; see the notes after them.", "values": {"magnetic_order": "ferromagnetic", "kind_of_order_is_decided_in_this_method": false, "net_moment_μB_per_formula_unit": 7.0, "magnetisation_T": 1.26, "site_moments_μB": {"Gd": 6.9}, "list_of_orders": [{"order": "parallel spins", "energy_meV_per_magnetic_atom": 0}, {"order": "spins opposed in none of the Gd–Gd pairs at 4.06 Å, all at 4.21 Å and none at 5.23 Å", "energy_meV_per_magnetic_atom": 0.0}, {"order": "spins opposed in half of the Gd–Gd pairs at 4.06 Å, half at 4.21 Å and none at 5.23 Å", "energy_meV_per_magnetic_atom": 0.1}, {"order": "spins opposed in half of the Gd–Gd pairs at 4.06 Å, all at 4.21 Å and all at 5.23 Å", "energy_meV_per_magnetic_atom": 0.1}, {"order": "spins opposed in all of the Gd–Gd pairs at 4.06 Å, all at 4.21 Å and none at 5.23 Å", "energy_meV_per_magnetic_atom": 0.2}]}, "structure": {"cell": {"a": 4.305, "b": 11.526, "c": 6.706, "beta": 128.72}, "sites": [["Gd", "4e", 0.2777, 0.1506, 0.2219], ["As", "4e", 0.278, 0.0706, 0.7425], ["O", "4e", -0.1009, 0.0559, 0.7701], ["O", "4e", 0.0599, 0.1709, 0.4885], ["O", "4e", 0.4373, 0.6754, 0.513]], "relaxed_in": "r²SCAN", "starting_structure": "a calculated one from the Alexandria database"}, "ground_state": {"method": "r²SCAN", "program": "dft", "energy_above_hull_meV_per_atom": 43}, "notes_on_the_results": {"notes": ["By their coarse meshes of k-points, the list's energies can be several meV off.", "The lowest orders that were compared lie within 1 meV per magnetic atom of each other, so in this method the crystal would order only below about 10 K, if at all, unless other pairs of spins couple more strongly.", "The crystal's relaxation moved far from the starting structure.", "The magnetic order is undecided, since the lowest states are too close to rank with confidence. One of them has opposed spins and no net moment, and the values are for another.", "This is the lowest state found from 18 collinear starts. The list's distances and energies, per Gd, are from rougher runs with fewer k-points, on the structure relaxed from parallel spins. With the full k-points, and relaxed only where that promised a gain, the best other state lies within 0.1 meV per Gd of it. The gap depends on the order: in r²SCAN and on the same k-points, another state, with opposed spins and no net moment, has a gap that is 0.08 eV wider. The list leaves out further states, from +0.2 up."]}}